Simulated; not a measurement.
{"formula": "Am2BN2I", "space_group": "P2_1/m", "property": "Bader charges", "method": {"name": "r²SCAN, with Bader's analysis of the density", "program": "our DFT code", "known_error": "In our tests on over 100 crystals, our DFT code's and VASP's mean charges of an element differed by 0.01 e in the median, and by about 0.3 e at most, in perchlorates, where our DFT code's match a calculation with all the electrons."}, "notes": ["A Bader charge is not an oxidation state: in a salt it's usually smaller, and in an alloy it also counts how the atoms share the space.", "Our own script averages the atoms' charges, and gives any maximum of the density on a bond between two like atoms of a non-metal or metalloid to those atoms.", "The values leave out spin–orbit coupling.", "The remaining notes are on the crystal's structure and ground state.", "Nearly all the compounds of Am from which the hull is built are copies of like elements' compounds, so a missing competing phase is likelier than usual.", "A partly filled 5f shell has several states in r²SCAN, and a calculation can end in one that is up to 0.1 eV per atom above the lowest, with another gap and another ranking of the magnetic orders. In our tests against measurement, r²SCAN bound trivalent americium too weakly, by about 0.8 eV for each Am atom, and tetravalent by 0.4. So it can make americium divalent where it really isn't.", "The ground state's moments on americium are the spins alone, without the orbital moments that spin–orbit coupling brings. In trivalent americium, the usual kind, the orbital moment cancels the spin, so americium may really have no moment.", "r²SCAN puts the filled 5f levels of americium too high and the empty ones too low, so the real gap may be much wider than r²SCAN's, as it was by 1.5 to 2 eV in our tests of three dioxides.", "The ground state's band edges weren't searched for again with spin–orbit coupling, so its gap with that may be too wide. The ground state's two gaps alone don't show whether spin–orbit coupling has inverted the bands.", "With spin–orbit coupling a gap in r²SCAN is usually too narrow, unless the bands are inverted, so it needn't be nearer the real one than the gap without.", "r²SCAN can choose the wrong magnetic order, or give one to a crystal that really has none."], "structure": {"cell": {"a": 10.271, "b": 4.051, "c": 12.985, "beta": 92.27}, "sites": [["Am", "2e", 0.0808, 0.25, 0.4026], ["Am", "2e", 0.1981, 0.25, 0.8863], ["Am", "2e", 0.6003, 0.25, 0.3248], ["Am", "2e", 0.6602, 0.25, 0.8628], ["B", "2e", 0.1619, 0.25, 0.6483], ["B", "2e", 0.5769, 0.25, 0.1002], ["N", "2e", 0.0523, 0.25, 0.5889], ["N", "2e", 0.2712, 0.25, 0.7094], ["N", "2e", 0.4727, 0.25, 0.1595], ["N", "2e", 0.688, 0.25, 0.0485], ["I", "2e", 0.0723, 0.25, 0.1415], ["I", "2e", 0.6518, 0.25, 0.5932]], "relaxed_in": "r²SCAN", "starting_structure": "a guess, made by putting other elements into another crystal's structure, with its cell estimated from like compounds, by learned potentials and a fit to DFT's volumes"}, "values": {"mean_charges_e": {"Am": 1.48, "B": 2.1, "N": -2.13, "I": -0.81}, "mean_basin_volumes_Å3": {"Am": 24.0, "B": 3.8, "N": 19.4, "I": 44.5}}, "ground_state": {"method": "r²SCAN", "program": "our DFT code", "energy_above_hull_meV_per_atom": 48, "magnetic_order": "antiferromagnetic"}, "run_times": {"this_property": ["Our DFT code, r²SCAN single point with Bader charges (48 atoms, 40 k-points, spin-polarised): 7.2 min on 16 vCPUs (Intel Xeon)."]}}